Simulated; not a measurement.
{"material": "amorphous Zr₉₄Al₆ oxide", "nominal_atomic_percent": {"Al": 2.02, "O": 66.33, "Zr": 31.65}, "how_its_cells_were_made": "The learned potential PET-MAD-S 1.6 cooled 6 melts of about 101 atoms (starting temperature 3600 to 3900 K) at 79 to 250 K/ps, with its pressure corrected to DFT's, to 45% of their starting temperature, and then to 300 K in a few ps. VASP, in r²SCAN+rVV10 without spin, then relaxed each glass's atoms and volume at 0 K. Springs kept the hot anions from pairing. So fast a quench leaves more disorder than a real glass has, and the composition may really crystallise or unmix.", "cell": "Number 5 of 6. One cell's values scatter about the glass's.", "atoms_in_the_cell": {"Al": 2, "O": 67, "Zr": 32}, "structure": {"method": "A learned potential's quench, last relaxed in r²SCAN+rVV10 by our DFT code.", "cubic_cell_side_angstrom": 10.756, "positions_angstrom": {"Al": [[0.58, 9.02, 2.35], [8.47, 7.07, 1.69]], "O": [[5.91, 0.37, 6.92], [9.29, 4.25, 9.02], [3.85, 1.46, 4.07], [9.87, 8.26, 1.69], [4.66, 7.19, 3.45], [6.66, 5.0, 9.29], [2.1, 3.33, 5.13], [9.24, 6.24, 3.11], [2.85, 0.71, 10.27], [10.1, 9.18, 10.02], [9.95, 3.41, 0.74], [7.86, 0.77, 1.99], [9.05, 2.14, 5.71], [7.39, 5.24, 6.72], [3.24, 0.92, 6.58], [7.38, 8.62, 1.5], [4.61, 7.85, 0.94], [3.69, 9.62, 3.17], [1.78, 2.89, 1.14], [1.41, 7.21, 2.59], [8.15, 7.64, 6.64], [4.14, 4.36, 3.85], [1.44, 5.81, 0.08], [4.68, 3.27, 6.33], [2.47, 6.87, 8.79], [0.77, 1.17, 5.6], [1.24, 9.32, 3.98], [7.15, 8.07, 4.25], [6.98, 6.09, 1.29], [3.18, 9.17, 5.72], [9.53, 4.79, 5.4], [3.75, 4.9, 1.4], [1.85, 1.11, 2.83], [0.9, 4.19, 3.09], [4.95, 7.36, 9.23], [1.35, 3.41, 9.4], [7.47, 10.55, 10.41], [5.31, 10.39, 1.23], [0.12, 9.51, 7.59], [3.55, 2.49, 8.48], [9.08, 1.58, 8.2], [4.03, 4.64, 9.7], [1.68, 9.62, 0.95], [6.75, 2.31, 4.27], [9.74, 2.39, 3.35], [7.6, 7.79, 9.36], [0.84, 1.08, 8.38], [5.48, 10.0, 9.06], [9.37, 5.95, 0.54], [2.3, 4.6, 7.31], [5.4, 1.78, 9.71], [0.03, 3.37, 7.09], [6.67, 5.26, 4.1], [10.48, 0.83, 0.02], [10.27, 10.63, 2.4], [2.8, 9.51, 8.52], [2.75, 6.74, 5.72], [4.19, 2.06, 1.46], [5.56, 8.19, 6.81], [7.82, 2.37, 10.31], [6.51, 3.58, 1.44], [8.21, 10.05, 7.65], [8.83, 10.34, 5.2], [10.4, 6.6, 8.08], [6.18, 10.44, 4.33], [4.79, 5.69, 7.23], [6.89, 2.71, 7.61]], "Zr": [[9.39, 8.27, 8.3], [3.3, 0.07, 1.53], [5.28, 3.83, 8.23], [2.79, 7.87, 4.03], [1.09, 10.17, 9.57], [6.05, 8.73, 10.47], [9.97, 0.4, 6.77], [2.86, 3.1, 2.97], [3.22, 2.95, 10.52], [10.73, 3.32, 4.88], [7.17, 0.86, 8.67], [1.9, 2.54, 7.21], [8.64, 3.7, 7.1], [3.57, 4.88, 5.73], [7.05, 9.38, 5.95], [5.58, 5.2, 2.47], [1.05, 5.42, 8.75], [8.26, 1.11, 3.97], [5.33, 1.6, 5.38], [9.02, 10.0, 0.91], [6.37, 1.61, 0.86], [10.26, 2.54, 9.58], [2.39, 0.11, 4.81], [4.02, 0.42, 8.47], [3.54, 6.41, 10.63], [6.57, 6.69, 7.92], [5.72, 8.87, 2.93], [0.11, 1.83, 1.81], [0.25, 5.67, 1.78], [8.12, 6.24, 4.86], [7.96, 4.46, 0.06], [3.6, 7.88, 7.37]]}}, "density": {"method": "The volume that VASP's r²SCAN+rVV10 gave after the learned potential's quench.", "known_error": "It was 4% from the measured density (root mean square) in 45 oxide glasses and dense films.", "g_per_cm3": 5.4}, "thermal_conductivity": {"method": "Calculated by the harmonic theory of Allen and Feldman, in r²SCAN+rVV10 without spin, by our plane-wave PAW DFT code. That relaxed the cell's atoms again at its volume, to 0.003 eV/Å, and found its force constants by perturbation theory, at 500 eV and Γ. They were interpolated to 4×4×4 wavevectors, with the long-ranged forces of the Born charges. A mode's diffusivity sums its couplings to the others by the heat flux, and we gave that sum's delta function a Gaussian's standard deviation of 1.2 meV, which is four spacings of the lower half of the modes. The modes have Bose–Einstein statistics, and the structure is frozen at every temperature. Anharmonicity, the long free paths of sound waves, any electrons' heat and a film's interfaces are left out.", "known_error": "It usually reads low, and it failed its check on films. For about 55 bulk oxide glasses at room temperature, it gave a median 0.8 of the measured value, and 0.65 to 1.1 for eight in ten. About a quarter of those were measured as diffusivities, which we multiplied by our own heat capacities. For 19 oxide and nitride films the median was 0.8 too, but that range was 0.5 to 1.6, and it predicted the changes between one laboratory's films no better than assuming none. In–Zn and In–Ga–Zn oxides read 0.45 to 0.75, and no oxide of Hf or Zr could be checked. Other temperatures are nearly unchecked, and the cold values can be much lower still, as Si₃N₄'s was at 100 K.", "at_300_k_w_per_m_k": 1.06, "along_x_y_and_z_at_300_k_w_per_m_k": [1.05, 1.02, 1.12], "by_temperature_w_per_m_k": {"100 K": 0.497, "150 K": 0.718, "200 K": 0.876, "250 K": 0.987, "300 K": 1.06, "400 K": 1.16, "500 K": 1.21, "600 K": 1.24}}, "dielectric_response": {"method": "Perturbation theory in r²SCAN+rVV10 by our DFT code, on a shifted 2×2×2 mesh, with the ions' part from the harmonic modes at Γ. One soft mode can dominate that part in a cell.", "known_error": "These weren't themselves checked against measurements. In 356 oxide cells both constants were a median 2% above those of a method in VASP, whose static constant erred by about 25% against measured oxides. That one was 1.6 to 1.8 times too high for five of nine films with much La or Zr, and only 0.4 to 0.6 of the four highest measured constants, those of Nb₂O₅, SrTa₂O₆, LaLuO₃ and a bismuth borate.", "electronic_dielectric_constant": 4.64, "static_dielectric_constant": 25.0, "mean_born_charges_e": {"Al": 3.08, "O": -2.55, "Zr": 5.14}}, "notes_on_the_results": {"remarks": ["1 of the 6 melts showed Bragg peaks at first, and ended amorphous only when cooled again, faster."]}, "run_times": ["r²SCAN+rVV10 relaxation, perturbation theory with a field and Allen–Feldman sums in our DFT code (101 atoms): 626 s on 16 vCPUs (AMD EPYC)."]}